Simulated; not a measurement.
{"formula": "Rh2SeSBr2", "space_group": "Cm", "property": "refractive index and optical absorption", "method": {"name": "r²SCAN+rVV10 by independent particles, moved to HSE06's gap, without excitons, local fields, phonons or spin–orbit coupling", "program": "dft"}, "notes": ["The onsets share the error of HSE06's gap. In our tests on 13 compounds of Ru, Rh or Os without moments, to which it gave under 2.3 eV, HSE06's gap was always wider than the measured one, by 0.35 eV on average.", "Coordinates of k are in the reciprocal axes of the conventional cell."], "caution": "Some of these results are doubtful; see the notes after them.", "structure": {"cell": {"a": 13.185, "b": 3.501, "c": 6.441, "beta": 117.88}, "sites": [["Rh", "2a", 0, 0, 0], ["Rh", "2a", 0.4958, 0, 0.4671], ["Se", "2a", 0.6101, 0, 0.2648], ["S", "2a", 0.901, 0, 0.2152], ["Br", "2a", 0.1234, 0, 0.7836], ["Br", "2a", 0.3686, 0, 0.682]], "relaxed_in": "r²SCAN+rVV10", "starting_structure": "a calculated one from the Open Quantum Materials Database"}, "values": {"refractive_index_at_long_wavelengths": 3.03, "electronic_permittivity": 9.15, "refractive_index_at_589_nm": 3.72, "refractive_index_at_589_nm_by_polarisation": {"nearly perpendicular to the bc plane": 3.36, "at 7° from c": 3.86, "along b": 3.92}, "birefringence_at_long_wavelengths": 0.504, "birefringence_at_589_nm": 0.556, "abbe_number": null, "onset_of_direct_absorption_at_1_per_μm_eV": 2.04, "onset_above_band_gap_eV": 0.27, "onset_of_direct_absorption_at_10_per_μm_eV": 2.44, "direct_absorption_at_589_nm_per_μm": 2.0, "efficiency_of_an_ideal_solar_cell_0.5_μm_thick_by_direct_absorption_percent": 20.0}, "ground_state": {"method": "r²SCAN+rVV10", "program": "dft", "energy_above_hull_meV_per_atom": 18, "magnetic_order": "none"}, "notes_on_the_results": {"notes": ["The shift to HSE06's gap, of 0.92 eV, is probably set by d or f levels. It would then be false for the other transitions, and this spectrum far from the real one.", "Every transition is moved up by 0.92 eV, which makes the least direct gap 1.83 eV, as in HSE06. The band gap in HSE06 is 1.78 eV, and without phonons nothing is absorbed between the two.", "The transition across r²SCAN+rVV10's least direct gap, at the zone-boundary point k = (1, 0, −0.5), is weak: its Kane energy 2|p|²/m is 0.02 eV, as a mean over polarisations. The first transition at that point whose mean Kane energy is 1 eV or more lies 0.92 eV higher.", "Some polarisation reaches 1 per μm at 1.95 eV, and at 2.13 eV all of them do, a spread of 0.18 eV. The first polarisation lies at 4° from a and the last along b, 90° apart.", "Up to 9 eV, the mean ε₂, smoothed by 0.1 eV, has peaks of 13 at 3.7 eV, 7.2 at 5.8 eV and 4.7 at 8.2 eV.", "Light of 589 nm lies above the direct gap, so the index there is the real part of a complex one, which we haven't tested and which can change fast with the wavelength. The mean index rises by 0.6516 from 656 to 486 nm, for an Abbe number of 4.2, which doesn't count, since the crystal absorbs at or near those wavelengths.", "Sunlight (AM1.5G) offers 20.2 mA/cm² above the band gap of 1.78 eV, of which a film 500 nm thick on a mirror, with no reflection at its front, absorbs 14.8 by direct transitions. With only the radiative loss of a perfect absorber with that gap, a film's efficiency would be 20.0%. That is as uncertain as the absorption near the edge.", "The shift exceeds the gap that it corrects, so the strength of the absorption near the edge is uncertain. Local fields would lower the index and the absorption most for light polarised perpendicular to its layers. In our tests on four layered semiconductors, that index less the one within the layers was 0.2 to 0.6 too high, so a large birefringence may be half the real one, and a small one many times too small or of the wrong sign.", "The remaining notes are on the crystal's structure and ground state.", "In our tests on compounds of Rh, Ir, Pd, Pt or Au with oxygen or a halogen, so narrow a gap in r²SCAN+rVV10 was typically 45 to 65% narrower than HSE06's, which may itself be too wide."], "on_the_method": {"known_error": "In our test on pyrite, in which so large a shift was set by d levels, this method put the edge of absorption over 1 eV too high."}}, "run_times": {"this_property": ["HSE06 single point with band energies (6 atoms, 135 k-points, bands at 9 k-points): 26 s on 16 vCPUs (Intel Xeon).", "r²SCAN+rVV10 single point with independent-particle optics (6 atoms, 240 k-points, 60-point k-mesh for the optics, 71 bands, k·p interpolation between the k-points): 63 s on 4 vCPUs (Intel Xeon).", "r²SCAN+rVV10 single point with independent-particle optics (6 atoms, 240 k-points, 1 k-point for the optics, 20 empty bands): 60 s on 4 vCPUs (Intel Xeon).", "Together these used 15 vCPU-minutes."]}}